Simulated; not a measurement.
{"formula": "Ba(O2)3", "space_group": "C2/c", "property": "pair of antisites", "of": {"defect": "Ba and O on each other's sites", "charge": 0}, "method": {"name": "r²SCAN supercell, relaxed in a fixed cell", "program": "dft", "known_error": "It wasn't checked against measurement; in our tests larger cells changed it by up to 0.52 eV, and may change it by more where the two atoms aren't neighbours or leave their sites."}, "notes": ["Only the neutral defect was calculated, though in a crystal with a gap a charged one may cost less.", "An element's sites are numbered in the order in which the structure lists them.", "The remaining notes are on the crystal's structure and ground state.", "Where the moments lie on non-metals, the gap in r²SCAN can be far narrower than a hybrid functional's.", "r²SCAN can choose the wrong magnetic order, or give one to a crystal that really has none."], "caution": "Some of these results are doubtful; see the notes after them.", "values": {"energy_to_exchange_two_nearby_atoms_eV": null}, "structure": {"cell": {"a": 9.588, "b": 5.938, "c": 8.003, "beta": 91.53}, "sites": [["Ba", "4e", 0, 0.2201, 0.25], ["O", "8f", 0.0428, 0.4343, 0.9582], ["O", "8f", 0.1602, 0.0599, 0.5329], ["O", "8f", 0.2082, 0.153, 0.6643]], "relaxed_in": "r²SCAN", "starting_structure": "a calculated one from the Materials Project"}, "ground_state": {"method": "r²SCAN", "program": "dft", "energy_above_hull_meV_per_atom": 76, "magnetic_order": "ferromagnetic", "kind_of_order_is_decided_in_this_method": false}, "notes_on_the_results": {"notes": ["Those differ slightly, which adds to the error of any difference between the runs, and can by itself fail a check.", "Its energy isn't settled. Of the 42 atoms over 5.1 Å away, it moves 7 by more than the 0.5 Å that is allowed. The largest such move is O's 1.66 Å, so the supercell may be too small for it, or the crystal unstable. With both atoms back on their own sites, the supercell doesn't return to the crystal's state, but stays 1.68 eV above it. In a supercell of 84 atoms that repeats every 10.1 Å, the calculation gave 2.37 eV for the exchange of Ba–O3 (2.96 Å). Relaxed again without the swap, the supercell stays 1.68 eV above the undistorted crystal, so the swap is set against the undistorted one, with only 0.05 eV taken off for that. The cell's net moment changed by +2.00 μB. A lone swap's energy in this crystal may be very different, so nothing here counts as a value. A learned potential (PET-OMat) finds the crystal itself ready to distort, which may be its own error, so DFT started from the undistorted crystal. Other minima weren't looked for, and one may be lower. Ba–O2 (2.86 Å), Ba–O1 (2.67 Å), Ba–O2 (2.88 Å) and Ba–O2 (3.88 Å) don't count, since on relaxing one of the two atoms goes back to its own site. But the exchange of Ba–O2 (3.88 Å) then leaves another defect, with an atom of Ba 3.1 Å from the nearest Ba site. That takes only about 1.4 eV, on the relaxation's k-points and with no further check, so the crystal may disorder more easily than its swap suggests.", "The remaining notes are on the crystal's structure and ground state.", "Started from a learned potential's guess instead, DFT relaxes the crystal into another form, with space group Cc and 15.89 Å³ per atom, which is 4 meV per atom lower.", "Another structure of this formula, one from the Materials Project in space group Pbca, lies 5 meV per atom below the crystal."]}, "run_times": {"this_property": ["The learned potential PET-OMat, relaxations of a supercell with an antisite pair, 2 runs (84 atoms): 1.8 min (1 defect position) and 2.6 min (6 defect positions) on 16 vCPUs.", "r²SCAN relaxation in a fixed cell, 7 runs (84 atoms, 12 k-points, spin-polarised): from 5.9 min (20 steps) to 19 min (50 steps) on 16 vCPUs (AMD EPYC), summing to 85 min.", "r²SCAN single point, 8 runs (84 atoms, spin-polarised): from 69 s (12 k-points) to 4.2 min (36 k-points) on 16 vCPUs (AMD EPYC), summing to 16 min.", "r²SCAN relaxation in a fixed cell (84 atoms, 12 k-points, spin-polarised, 60 steps): 2.8 h on 16 vCPUs (AMD EPYC).", "r²SCAN relaxation in a fixed cell, unconverged, 2 runs (84 atoms, 12 k-points, spin-polarised): 18 min (61 steps) and 19 min (63 steps) on 16 vCPUs (AMD EPYC).", "r²SCAN single point, 2 runs (14 atoms, spin-polarised): 64 s (72 k-points) and 2.2 min (216 k-points) on 4 vCPUs (Intel Xeon Platinum 8488C).", "Together these used 84 vCPU-hours.", "Its runs, timed or not, include those on the perfect crystal."]}}